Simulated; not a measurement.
{"formula": "PbFeBr5", "space_group": "C2/c", "property": "Bader charges", "method": {"name": "r²SCAN+U+rVV10 (U = 2.5 eV on Fe), with Bader's analysis of the density", "program": "our DFT code", "known_error": "In our tests on over 100 crystals, our DFT code's and VASP's mean charges of an element differed by 0.01 e in the median, and by about 0.3 e at most, in perchlorates, where our DFT code's match a calculation with all the electrons."}, "notes": ["Sites are numbered by element in the order of the structure's list, and are given only where an element's atoms differ by 0.05 e or more.", "A Bader charge is not an oxidation state: in a salt it's usually smaller, and in an alloy it also counts how the atoms share the space.", "Our own script averages the atoms' charges, and gives any maximum of the density on a bond between two like atoms of a non-metal or metalloid to those atoms.", "The values leave out spin–orbit coupling.", "The remaining notes are on the crystal's structure and ground state.", "In our tests on five chlorides and bromides, the gap in r²SCAN with a U was up to 1.5 eV too narrow.", "r²SCAN+U+rVV10 can choose the wrong magnetic order, or give one to a crystal that really has none."], "values": {"mean_charges_e": {"Pb": 1.23, "Fe": 1.43, "Br": -0.53}, "charges_of_unlike_sites_e": {"Br1": -0.61, "Br2": -0.53, "Br3": -0.5}, "mean_basin_volumes_Å3": {"Pb": 25.6, "Fe": 12.6, "Br": 41.4}}, "structure": {"cell": {"a": 10.915, "b": 9.904, "c": 10.965, "beta": 119.25}, "sites": [["Pb", "4a", 0, 0, 0], ["Fe", "4e", 0, 0.4233, 0.25], ["Br", "4e", 0, 0.9048, 0.25], ["Br", "8f", 0.0348, 0.2995, 0.4483], ["Br", "8f", 0.1915, 0.4275, 0.8245]], "relaxed_in": "r²SCAN+U+rVV10 (U = 2.5 eV on Fe)", "starting_structure": "a calculated one from the Alexandria database"}, "ground_state": {"method": "r²SCAN+U+rVV10", "program": "our DFT code", "energy_above_hull_meV_per_atom": 104, "magnetic_order": "antiferromagnetic"}, "notes_on_the_results": {"notes": ["The basins leave out 5% of the cell, where the density is under 0.001 electrons per bohr³."]}, "run_times": {"this_property": ["Our DFT code, r²SCAN+U+rVV10 single point with Bader charges (14 atoms, 98 k-points, spin-polarised): 97 s on 16 vCPUs (Intel Xeon)."]}}